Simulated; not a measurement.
{"formula": "NbS3", "space_group": "P2_1/m", "property": "band gap", "method": {"name": "HSE06, without phonons or spin–orbit coupling", "program": "dft", "known_error": "In our tests HSE06 closed several narrow gaps, of up to 0.3 eV, and an optical one of 0.75 eV. A zero can also be false where the real crystal has a lower symmetry."}, "notes": ["The calculation keeps the crystal's symmetry, so it could miss a gap that needs orbitals or charges to order, or atoms to pair.", "The remaining notes are on the crystal's structure and ground state.", "A crystal with this formula and space group has been made, but this one began from another, predicted structure, and needn't have the same arrangement of atoms."], "structure": {"cell": {"a": 4.901, "b": 3.35, "c": 8.937, "beta": 97.89}, "sites": [["Nb", "2e", 0.2085, 0.25, 0.3354], ["S", "2e", 0.0709, 0.25, 0.8287], ["S", "2e", 0.5957, 0.25, 0.8299], ["S", "2e", 0.7378, 0.25, 0.451]], "relaxed_in": "r²SCAN+rVV10", "starting_structure": "a calculated one from the Alexandria database"}, "values": {"band_gap_eV": 0.0}, "measured": ["Measured on NbS3 (type II, P21/m): band gap 0.38 eV (Peierls gap 2Δ of the charge-density-wave state)."], "ground_state": {"method": "r²SCAN+rVV10", "program": "dft", "energy_above_hull_meV_per_atom": 49, "band_gap_eV": 0.0, "magnetic_order": "none"}, "notes_on_the_results": {"notes": ["The remaining notes are on the crystal's structure and ground state.", "The crystal lies 49 meV per atom above another structure of this formula, one from the Materials Project in space group P2_1/m too but with its atoms arranged differently."]}, "run_times": {"this_property": ["HSE06 single point with band energies (8 atoms, 120 k-points, bands at 11 k-points): 18 s on 16 vCPUs (AMD EPYC).", "HSE06 single point (8 atoms, 120 k-points): 9 s on 16 vCPUs (Intel Xeon).", "Together these used 7.2 vCPU-minutes."]}}